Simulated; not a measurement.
{"formula": "Zn2MoO4(SeO3)", "space_group": "P2_1", "property": "the gap in a hybrid made for molecules, with unscreened exchange at long range", "method": {"name": "a long-range corrected hybrid, starting from the crystal as relaxed in r²SCAN", "program": "dft", "settings": {"hybrid": "CAM-B3LYP"}, "run_in": "CAM-B3LYP", "as_run": ["The DFT code calculated the crystal as relaxed in r²SCAN, with no atom moved, in CAM-B3LYP, which has 19% exact exchange at short range and 65% at long range, with parameters fitted to molecules."], "in_general": "CAM-B3LYP (Yanai et al., 2004) and LC-ωPBE (Vydrov and Scuseria, 2006) lack a crystal's screening. Spin–orbit coupling and zero-point motion are left out. Allowing for those, in our tests CAM-B3LYP's gaps were 1 to 3 eV too wide in semiconductors and main-group oxides, and LC-ωPBE's 4 to 5, reaching 5 and 7 with partly filled d shells. CAM-B3LYP was within about 1 eV in alkali halides and alkaline-earth fluorides. The DFT code gives the levels and the moments. Our own scripts find the band edges, taking levels between the k-mesh's points from a like hybrid of shorter range."}, "notes": ["The DFT code calculated the crystal as relaxed in r²SCAN, with no atom moved, in CAM-B3LYP, which has 19% exact exchange at short range and 65% at long range, with parameters fitted to molecules."], "structure": {"cell": {"a": 5.146, "b": 8.321, "c": 7.228, "beta": 98.66}, "sites": [["Zn", "2a", 0.0345, 0, 0.2726], ["Zn", "2a", 0.4394, 0.1767, 0.9853], ["Mo", "2a", 0.4272, 0.665, 0.4836], ["Se", "2a", 0.0391, 0.8783, 0.8854], ["O", "2a", 0.1664, 0.3426, 0.9512], ["O", "2a", 0.2043, 0.6993, 0.8799], ["O", "2a", 0.2206, 0.514, 0.5517], ["O", "2a", 0.2522, 0.846, 0.4498], ["O", "2a", 0.2594, 0.9773, 0.0489], ["O", "2a", 0.2946, 0.1869, 0.338], ["O", "2a", 0.478, 0.109, 0.7327]], "relaxed_in": "r²SCAN", "starting_structure": "a measured one from the Crystallography Open Database"}, "values": {"band_gap_by_CAM-B3LYP_in_eV": 8.45}, "notes_on_the_results": {"notes": ["Band gap (CAM-B3LYP): 8.45 eV, direct, at Γ. r²SCAN's own gap is 4.16 eV, and direct."]}, "run_times": {"this_calculation": ["CAM-B3LYP single point (22 atoms, 20 k-points): 2.3 min on 16 vCPUs (AMD EPYC).", "The DFT code, double-range-separated hybrid single point with band energies (22 atoms, 20 k-points, bands at 7 k-points): 4.4 min on 16 vCPUs (Intel Xeon).", "Together these used 1.8 vCPU-hours."]}}